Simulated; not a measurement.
{"formula": "AgGa6Sn", "space_group": "P-1", "property": "orbital make-up of the electronic states", "method": {"name": "r²SCAN, with Löwdin's projections of the states", "program": "our DFT code", "known_error": "In our tests on 61 crystals, our DFT code and VASP agreed within 0.05 eV on a centre and 1 point on a share nine times in ten, but another choice of orbitals often changes a share by 10 to 60% of itself, and typically moves a centre by 0.1 eV, or by 0.3 for an early metal's d and 0.7 for a metal's p."}, "notes": ["Our DFT code projects the states on free atoms' orbitals, made orthogonal by Löwdin's method, and our own script averages over energy, so counts and shares are approximate.", "A shell's centre is the mean energy of the middle 80% of its filled states, over all its element's atoms, and its marks are the means around their 10% and 90% points. Its count includes its share of the bonds, so a formally empty shell has one too.", "Energies are from the Fermi level, and states are counted down to −12 eV, or −17 for Ga 4s, Ga 4p, Sn 5s and Sn 5p. A shell may have gaps between its marks, so its centre is a mean and needn't be a level. Weight in a distant band can pull a mark far out, and the centre too.", "Densities of states are of both spins, and are converged to about 5%, except beside narrow peaks and in dips. Those at the Fermi level are averaged over about 0.1 eV, so beside a steep edge they take in its tail.", "The rest of the states lies in shells that aren't named, such as most elements' outer s, or in no orbital, as between the atoms. Most metals' empty p shells aren't projected on, so their neighbours' counts and shares take in part of that weight.", "These states are calculated without spin–orbit coupling, which would split Sn 5p.", "The remaining notes are on the crystal's structure and ground state.", "r²SCAN puts grey tin, the reference for Sn, about 0.1 eV per atom too far below white tin, the metal (against the real difference in Mehl et al., arXiv:2010.07168). So a metal's formation energy can be about 0.1 eV too high for each Sn atom, as our fit to measured intermetallics also finds, with a wide scatter. That changes its energy above the hull only where elemental Sn is a competing phase."], "values": {"filled_shells": {"Ag 4d": {"electrons_per_atom": 9.7, "centre_eV": -5.31, "lower_mark_eV": -6.4, "upper_mark_eV": -4.1}, "Ga 4s": {"electrons_per_atom": 1.2, "centre_eV": -5.69, "lower_mark_eV": -9.7, "upper_mark_eV": -1.4}, "Ga 4p": {"electrons_per_atom": 1.9, "centre_eV": -3.94, "lower_mark_eV": -8.8, "upper_mark_eV": -0.6}, "Sn 5s": {"electrons_per_atom": 1.4, "centre_eV": -6.64, "lower_mark_eV": -10.4, "upper_mark_eV": -1.8}, "Sn 5p": {"electrons_per_atom": 2.2, "centre_eV": -3.56, "lower_mark_eV": -8.5, "upper_mark_eV": -0.6}}, "states_at_the_fermi_level_per_eV_per_atom": 0.36, "mean_states_per_eV_per_atom_in_ranges_from_the_fermi_level": {"−1.5 to 0 eV": 0.38, "−0.3 to 0 eV": 0.36, "0 to 0.3 eV": 0.33, "0 to 1.5 eV": 0.37}, "shares_at_the_fermi_level_percent": {"Ga 4p": 61, "Ga 4s": 19, "Sn 5p": 11, "Sn 5s": 3, "Ag 4d": 2, "the rest": 5}, "states_at_the_fermi_level_per_eV_per_atom_of_its_element": {"Ag 4d": 0.063, "Ga 4s": 0.088, "Ga 4p": 0.29, "Sn 5s": 0.086, "Sn 5p": 0.31}}, "structure": {"cell": {"a": 4.444, "b": 5.49, "c": 6.824, "alpha": 91.43, "beta": 90.91, "gamma": 69.9}, "sites": [["Ag", "1a", 0, 0, 0], ["Ga", "2i", 0.2424, 0.8949, 0.6398], ["Ga", "2i", 0.2794, 0.3716, 0.0996], ["Ga", "2i", 0.4461, 0.773, 0.2635], ["Sn", "1g", 0, 0.5, 0.5]], "relaxed_in": "r²SCAN", "starting_structure": "a calculated one from the Alexandria database"}, "ground_state": {"method": "r²SCAN", "program": "our DFT code", "energy_above_hull_meV_per_atom": 133, "magnetic_order": "none"}, "notes_on_the_results": {"notes": ["Within 1.5 eV of the Fermi level the density of states, per eV and atom and averaged over about 0.1 eV, is highest (0.41) at +1.15 eV. Within 1.5 eV of the Fermi level it is lowest (0.32) at +0.40 eV."]}, "run_times": {"this_property": ["Our DFT code, r²SCAN single point with density of states (8 atoms, 315 k-points, 2,080-point k-mesh for the density of states): 43 s on 16 vCPUs (AMD EPYC)."]}}